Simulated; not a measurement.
{"material": "amorphous Zr₆₂Nb₂₂P₁₀Si₆", "nominal_atomic_percent": {"Nb": 22.0, "P": 10.0, "Si": 6.0, "Zr": 62.0}, "how_its_cells_were_made": "The learned potential PET-MAD-S 1.6 cooled 6 melts of about 100 atoms (starting temperature 2400 to 2800 K) at 26 to 31 K/ps, with its pressure corrected to DFT's, to 45% of their starting temperature, and then to 300 K in a few ps. VASP, in r²SCAN at one k-point, without spin, then relaxed each glass's atoms and volume at 0 K. So fast a quench leaves more disorder than a real glass has, and the composition may really crystallise or unmix.", "cell": "Number 2 of 6. One cell's values scatter about the glass's.", "atoms_in_the_cell": {"Nb": 22, "P": 10, "Si": 6, "Zr": 62}, "structure": {"method": "A learned potential's quench, relaxed in r²SCAN by VASP.", "cubic_cell_side_angstrom": 12.721, "positions_angstrom": {"Nb": [[4.61, 12.68, 1.41], [4.56, 8.43, 6.89], [7.65, 8.82, 2.98], [2.94, 6.11, 6.72], [11.66, 4.95, 1.05], [6.93, 6.87, 11.81], [7.99, 6.03, 3.74], [0.23, 10.46, 8.2], [11.0, 5.09, 7.9], [11.45, 2.47, 3.05], [1.5, 0.06, 8.78], [3.61, 4.71, 1.38], [0.03, 9.85, 3.27], [4.14, 2.33, 2.37], [6.93, 1.74, 1.36], [6.2, 4.56, 0.99], [5.6, 1.47, 6.8], [12.13, 12.52, 2.41], [9.51, 2.89, 8.59], [4.9, 10.16, 1.13], [7.87, 9.2, 0.34], [8.0, 2.13, 6.28]], "P": [[10.2, 1.42, 10.58], [12.28, 2.46, 0.6], [12.23, 9.44, 5.85], [9.08, 3.49, 4.26], [7.96, 6.74, 1.38], [4.13, 2.43, 4.94], [12.55, 6.2, 11.6], [1.16, 10.91, 10.58], [3.05, 8.49, 0.33], [5.35, 11.31, 9.72]], "Si": [[2.25, 1.71, 10.76], [5.93, 4.65, 10.98], [7.48, 11.05, 4.51], [3.26, 7.23, 9.15], [8.85, 7.36, 8.0], [0.61, 1.51, 6.75]], "Zr": [[10.55, 10.45, 1.08], [5.41, 4.56, 6.42], [9.0, 4.19, 1.59], [7.9, 2.7, 11.49], [6.47, 12.31, 11.88], [11.2, 7.24, 9.53], [0.69, 7.15, 4.52], [8.73, 8.62, 10.45], [9.92, 1.18, 0.6], [4.61, 2.38, 12.06], [6.5, 3.19, 8.8], [10.36, 7.63, 2.53], [3.58, 4.15, 9.55], [0.67, 7.29, 1.15], [9.33, 11.69, 11.04], [10.08, 10.32, 4.26], [5.34, 6.91, 4.59], [3.18, 4.81, 4.24], [1.5, 1.85, 4.21], [9.1, 0.84, 3.62], [3.81, 6.17, 11.76], [8.9, 12.27, 6.43], [5.96, 6.58, 8.81], [1.85, 1.24, 0.98], [2.82, 2.97, 7.16], [8.55, 5.35, 9.88], [12.38, 12.11, 5.4], [0.52, 4.48, 6.09], [0.07, 2.67, 9.09], [11.53, 9.83, 10.91], [3.17, 10.18, 8.75], [6.49, 3.47, 3.84], [5.03, 9.04, 11.16], [7.58, 11.58, 1.85], [10.86, 2.42, 6.01], [10.04, 6.85, 12.37], [2.19, 9.81, 5.77], [5.73, 11.31, 6.84], [11.2, 0.14, 8.38], [4.33, 0.86, 9.12], [12.54, 0.35, 11.47], [10.13, 9.91, 7.8], [1.37, 4.01, 12.0], [11.02, 3.94, 11.14], [3.01, 0.03, 6.17], [5.01, 10.05, 3.99], [1.27, 10.54, 0.64], [3.32, 11.93, 11.52], [2.83, 8.26, 3.08], [1.43, 8.29, 10.88], [5.76, 0.41, 4.1], [6.81, 9.5, 8.64], [8.44, 5.05, 6.48], [7.57, 0.31, 9.0], [2.33, 11.72, 3.28], [10.48, 7.43, 5.74], [11.04, 5.15, 4.06], [0.99, 4.21, 2.46], [5.34, 7.38, 1.53], [0.86, 7.82, 7.67], [0.96, 5.42, 9.25], [7.62, 8.58, 5.84]]}}, "density": {"method": "The volume that VASP's r²SCAN gave after the learned potential's quench.", "known_error": "Against 31 measured amorphous metals it was 3% high on average, and its root-mean-square error in a change was 9%.", "g_per_cm3": 6.6}, "resistivity": {"method": "Calculated by the Kubo–Greenwood formula, in r²SCAN without spin, by our plane-wave PAW DFT code, at 500 eV on a shifted 3×3×3 mesh. The formula's delta function is broadened to a half-width of 0.1 eV at 1/e of its height. The conductivity is averaged over the axes. The structure is VASP's relaxed one, with no thermal motion, so the temperature enters only by the Fermi function. Spin–orbit coupling, localisation beyond the cell, and a real sample's impurities, voids and surfaces are left out.", "known_error": "It narrowly missed our bar on 93 measured amorphous metals with under 40% of Mn, Fe and Co. It was about 10% low on average, and the root-mean-square error of the logarithm was 26% (32% among films), against 53% for one constant. By a split made afterwards, the 71 that are based on transition metals give 21% against 28%, with 83% of clearly different pairs in the right order, where our bar is 85%. All ten that measure over 300 µΩ cm came out at 0.4 to 0.7 of that. Only one of the 93 held nitrogen, and none was a boride or phosphide of an early transition metal.", "cautions": ["Some of these results are doubtful; see the notes after them."], "at_300_k_microohm_cm": 168.0, "at_other_broadenings_microohm_cm": {"0.05 eV": 168.0, "0.2 eV": 163.0, "0.4 eV": 155.0}, "notes_on_the_results": {"cautions": ["In this cell, the program found no broadening at which the conductivity is level at 300 K.", "Among the checked alloys that were calculated at 100 to 200 µΩ cm, one constant did as well as this method (22%), so a small difference from another such alloy may not be real."]}}, "density_of_states": {"method": "Our sums over the same levels, in r²SCAN without spin, by our plane-wave PAW DFT code, each broadened by exp(−x²/s²) with s = 0.15 eV, and counting both spins.", "known_error": "It wasn't checked against measurements. A measured Sommerfeld coefficient is larger than the bare one, by the electrons' coupling to vibrations and spins.", "at_the_fermi_level_per_ev_and_atom": 0.88}, "run_times": ["r²SCAN ground state and Kubo–Greenwood sums in our DFT code (100 atoms): 303 s on 16 vCPUs (AMD EPYC)."]}